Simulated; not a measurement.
{"formula": "Ba3Ag2S4", "space_group": "C2/m", "property": "lattice thermal conductivity", "of": {"temperature_K": 600}, "method": {"name": "the phonons' Boltzmann equation with three-phonon, four-phonon and isotope scattering, and wave-like tunnelling between branches, on forces from r²SCAN+rVV10", "program": "The DFT code, phono3py 4.13 and FourPhonon 1.3, with our own scripts for the force constants", "known_error": "In our tests near 300 K, some in PBEsol, crystals that were too anharmonic for this method or had imaginary modes came out at 0.3 to 4 times the measured value."}, "notes": ["The crystal is taken as perfectly ordered, and any mixing of its elements on one kind of site, as in a solid solution, would usually lower the conductivity, and greatly if their masses differ widely.", "An element's sites are numbered in the order in which the structure lists them.", "Wavevectors q are in the reciprocal axes of the conventional cell.", "The remaining notes are on the crystal's structure and ground state.", "r²SCAN+rVV10 puts Cu's and Ag's filled d levels too high, so such a compound's gap is typically 0.6 to 1.1 eV too narrow, and can close."], "caution": "Some of these results are doubtful; see the notes after them.", "structure": {"cell": {"a": 14.461, "b": 4.246, "c": 9.272, "beta": 124.04}, "sites": [["Ag", "4i", 0.3161, 0, 0.625], ["Ba", "2a", 0, 0, 0], ["Ba", "4i", 0.3662, 0, 0.278], ["S", "4i", 0.0833, 0, 0.4015], ["S", "4i", 0.32, 0, 0.9065]], "relaxed_in": "r²SCAN+rVV10", "starting_structure": "a calculated one from the Alexandria database"}, "values": {"conductivity_W_per_m_K": null}, "ground_state": {"method": "r²SCAN+rVV10", "program": "dft", "energy_above_hull_meV_per_atom": 10, "magnetic_order": "none"}, "notes_on_the_results": {"notes": ["The conductivity isn't settled, since in displacements as large as thermal motion's at 600 K the cubic forces are 31.1% of the harmonic ones, and we trust force constants of the lattice at rest only up to 30%. The fitted force constants give no imaginary phonon.", "Its phonons' widths are on average 16.8% of their frequencies, counting none as over 100%, where we trust this perturbation theory only up to 8%. Without four-phonon scattering, whose calculated rates are unsure once they are so high, the mean width would be 9.4%. The solution itself came to 0.57 W/(m K), as a mean over directions. That and the figures below may be far off, and count as no values. In our tests, crystals that were too anharmonic mostly came out at 0.4 to 0.9 times their measured conductivities, but CuI at 4 times. The force constants were fitted to the forces in 158 randomly displaced supercells, with Born charges found by perturbation theory with r²SCAN.", "By direction, the solution came to 0.53 W/(m K) along a, 0.61 along b and 0.57 along c.", "The heat capacity is 1.56 MJ/(m³ K). In displacements as large as classical thermal motion's, the cubic forces are 31% of the harmonic ones. The strongest bonds set that figure, which says little of a loosely held atom. Over all the modes, most of which carry little heat, the phonons' widths are on average 16.8% of their frequencies, and would be 9.4% without four-phonon scattering. Four-phonon collisions make 29% of the scattering of those that carry the heat.", "Half of the heat is carried by phonons below 30 cm⁻¹, and nine tenths below 111, in a spectrum that reaches 268. Half is carried by free paths of over 6.7 nm, in modes that hold 0.63% of the heat capacity. Half is carried by phonons that are faster than 1.8 km/s, and half by those that live longer than 3.2 ps. These medians follow whichever modes still carry the heat, so more scattering can raise them.", "By frequency, in steps of 20 cm⁻¹ from zero, the shares of the heat are 21, 38, 12, 10, 6, 6, 2, 1 and 1%, with 5% above 180. By branch, counted from the lowest at each wavevector, the first 6 carry 24, 20, 24, 3, 3 and 2%, and the other 21 together 25%.", "These are the 8 modes with the largest shares of the heat on this mesh of 1,050 wavevectors, each with its number of equivalent wavevectors, its frequency, speed and lifetime, and their joint share: branch 3 at q = (0, 0, 1/7), ×2, 26 cm⁻¹, 4.0 km/s, 11 ps, 3.0%; branch 3 at q = (1/5, 0, −1/7), ×2, 23 cm⁻¹, 4.1 km/s, 9.7 ps, 2.8%; branch 1 at q = (1/5, 0, 0), ×2, 12 cm⁻¹, 2.2 km/s, 33 ps, 2.7%; branch 3 at q = (1/5, 0, 0), ×2, 21 cm⁻¹, 3.7 km/s, 11 ps, 2.6%; branch 2 at q = (1/5, 1/15, 0), ×4, 17 cm⁻¹, 2.2 km/s, 17 ps, 2.4%; branch 1 at q = (0, 1/15, 0), ×2, 10 cm⁻¹, 1.8 km/s, 34 ps, 1.9%; branch 3 at q = (0, 1/15, 0), ×2, 21 cm⁻¹, 3.9 km/s, 7.4 ps, 1.9%; branch 1 at q = (1/5, 1/15, 0), ×4, 13 cm⁻¹, 1.7 km/s, 22 ps, 1.9%. The modes nearest Γ also stand for the longer waves that the mesh misses, so their shares, and those of the lowest frequencies, depend on the mesh. The four-phonon rates are sampled at random, so the lifetime and share of a mode that is scattered mostly that way can be far off.", "It would be 38% higher without four-phonon scattering, the same with one isotope of each element, and the same by relaxation times, which treat every collision as resisting the flow. Tunnelling between modes gives 38% of it, or 0.22 W/(m K), which is left out of the shares of the heat above. Our own correction for the longest sound waves, which phono3py's mesh samples poorly, gives 9% of the conductivity. In grains of 100 nm, whose walls scatter every phonon, it is 0.52 W/(m K), or 91% as much. That includes 0.22 W/(m K) of tunnelling, which was calculated again with the walls' scattering added to the modes' widths. Of the heat in those grains, tunnelling aside, half is carried below 36 cm⁻¹ and nine tenths below 117, and the lowest three branches carry 62%. With tunnelling, the conductivity within such a grain is 0.48 W/(m K) along a, 0.57 along b and 0.52 along c. Tunnelling isn't calculated again for the mean values without four-phonon scattering and with one isotope of each element, but is held at 0.22 W/(m K).", "By the fitted force constants, the lowest optical mode at Γ is 52 cm⁻¹, moving the atoms mostly along b, with 67% of its kinetic energy on Ag and 29% on Ba (23% on Ba2); and the lowest mode of the waves that double the cell, at q = (0, 0, 1/2), is 33 cm⁻¹, moving the atoms mostly along b, with 87% of its kinetic energy on Ba (63% on Ba2 and 24% on Ba1) and 12% on S (11% on S2). Under 40 cm⁻¹ the fit can be off by tens of cm⁻¹, and can hide a weak instability. A mode can be low because its atoms are heavy, so these shares needn't show which atom is held most loosely.", "At 600 K its phonons are strongly damped. Heat then also shifts their frequencies, which is left out, and can change the value by a third or more.", "A separate calculation of its harmonic spectrum, by frozen waves, found no imaginary mode at its own wavevectors."]}, "run_times": {"this_property": ["Drawing of randomly displaced supercells: 1 s on 4 vCPUs (AMD EPYC).", "r²SCAN+rVV10 single point, 134 runs: from 5 s (27 atoms, 12 k-points) to 35 s (45 atoms, 18 k-points) on 16 vCPUs (AMD EPYC), summing to 24 min.", "r²SCAN+rVV10 single point, 28 runs (27 atoms): from 17 s (8 k-points) to 21 s (2×2×2 k-mesh) on 4 vCPUs (AMD EPYC), summing to 8.9 min.", "r²SCAN DFPT permittivity and Born charges with their ground state (9 atoms, 81 k-points, further k-points of its own for the field's response): 24 s on 16 vCPUs (AMD EPYC).", "phono3py and FourPhonon, phonon Boltzmann transport with three-phonon scattering and randomly sampled four-phonon processes, after a fit of force constants to given forces (9 atoms, 1,050 three-phonon q-points): 4.5 min on 16 vCPUs (AMD EPYC).", "Together these used 8.3 vCPU-hours."]}}